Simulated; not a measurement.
{"formula": "AuIrSe2", "space_group": "R-3m", "property": "relaxed structure and formation energy", "method": {"name": "r²SCAN", "program": "our DFT code", "known_error": "On compounds other than oxides and halides in our tests, it missed measured formation enthalpies by 0.06 eV per atom and volumes by 1.6% on average. Its competing phases and elements may have used any of our builds. Put on one zero, their energies agreed within 0.13 meV per atom in nine of ten, but about one magnetic run in fifty ended in another state."}, "notes": ["The values with spin–orbit coupling rest on a further run, with no atom moved. All the others leave it out. In our tests on six compounds, our DFT code and VASP differed by 0.01 eV per atom on average in the coupling's effect on the formation energy.", "The hull is built from a list of measured and predicted phases of these elements, in the same method. Most of those were relaxed by a learned potential and then loosely by DFT, which in a few left the potential's cell as it was.", "In our tests the cohesive energies of 22 transition metals missed by 0.4 eV per atom on average, and a compound carries its elements' errors in proportion.", "The formation energy is relative to fcc Au, fcc Ir and trigonal Se.", "Our list of phases has no other structure of this formula, so none was compared."], "caution": "Some of these results are doubtful; see the notes after them.", "values": {"formation_energy_eV_per_atom": -0.277, "energy_above_hull_meV_per_atom": 36, "cohesive_energy_eV_per_atom": 4.18, "band_gap_eV": 0.86, "gap_is_direct": false, "least_direct_gap_eV": 1.37, "density_g_per_cm3": 10.21, "volume_Å3_per_atom": 22.24, "magnetic_order": "none", "formation_energy_with_spin_orbit_eV_per_atom": -0.262, "band_gap_with_spin_orbit_eV": 0.8, "least_direct_gap_with_spin_orbit_eV": 1.32, "dimensions_of_bonding": 3, "is_polar": false, "nearest_neighbours_Å": {"Au–Se": 2.42, "Ir–Se": 2.49}, "neighbours": {"Au": "2 Se at 2.42 Å (180° apart)", "Ir": "6 Se at 2.49 Å [IrSe₆ octahedron, angles 82 to 98°]", "Se": "1 Au at 2.42 Å and 3 Ir at 2.49 Å"}, "shortest_distances_of_other_pairs_Å": {"Au–Au": 3.75, "Ir–Ir": 3.75}, "lowest_mixture_of_other_formulas": [{"formula": "IrSe2", "space_group": "Pnma", "share_of_atoms": 0.75, "formation_energy_eV_per_atom": -0.416, "structure_is_from": "the Materials Project"}, {"formula": "Au", "share_of_atoms": 0.25}], "energy_above_that_mixture_meV_per_atom": 36}, "structure": {"cell": {"a": 3.751, "c": 21.899}, "sites": [["Au", "3a", 0, 0, 0], ["Ir", "3b", 0, 0, 0.5], ["Se", "6c", 0, 0, 0.1107]], "relaxed_in": "r²SCAN", "before_relaxation": {"source": "a calculated one from the Alexandria database", "space_group": "R-3m", "cell": {"a": 3.797, "c": 22.033}, "sites": [["Au", "3a", 0, 0, 0], ["Ir", "3b", 0, 0, 0.5], ["Se", "6c", 0, 0, 0.1115]]}}, "notes_on_the_results": {"notes": ["A learned potential took the relaxation's first steps, and DFT finished it. Its relaxation looked for no distortion of lower symmetry, except any that an order of spins or orbitals brings. A separate calculation of its harmonic phonons, in the same method, gave an imaginary mode. That may mean that the crystal would distort at 0 K. These values are for the structure as given.", "Through its 6 Se, Ir shares edges with 6 Ir. That count leaves out Au.", "No moments survive from a start with parallel spins.", "The band gap is indirect, from a point near k = (0, 0.14, 1.29) to a point near k = (0, 0.33, 0.86). The least direct gap lies at a point near k = (0, 0.28, 0.92). Here k is in the reciprocal axes of the conventional cell.", "At its size, the gap in r²SCAN is typically 20 to 40% too narrow, by our tests, and can be under half the real one."]}, "run_times": {"relaxation_and_ground_state": ["The learned potential PET-MAD, first guess at the structure, which DFT may not use (4 atoms): 11 s on 4 vCPUs (AMD EPYC).", "Our DFT code, r²SCAN single point, 3 runs (4 atoms): from 7 s (100 k-points, spin-polarised) to 7 s (196 k-points) on 4 vCPUs (AMD EPYC), summing to 21 s.", "Our DFT code, r²SCAN relaxation (4 atoms, 100 k-points, 5 steps): 7 s on 4 vCPUs (AMD EPYC).", "Our DFT code, r²SCAN single point with band energies, 3 runs (4 atoms, 256 k-points): from 9 s (bands at 47 k-points) to 17 s (bands at 156 k-points) on 4 vCPUs (AMD EPYC), summing to 35 s.", "Our DFT code, r²SCAN+SOC single point with band energies (4 atoms, 196 k-points, bands at 13 k-points): 13 s on 4 vCPUs (AMD EPYC).", "Together these used 5.8 vCPU-minutes."]}}